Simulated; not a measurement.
{"property": "binding energies and charge levels of a defect pair", "host": "silicon", "formula": "Si", "space_group": "Fd-3m", "defect": "an interstitial O next to an interstitial O", "symbol": "O_i–O_i", "method": "The defects' values and the gaps are calculated by DFT, and not measured. The main ones are the hybrid HSE06's, with r²SCAN's beside them where those were obtained. The program is the DFT code, a plane-wave PAW code, at 420 eV, with one mean-value k-point in each supercell. In every functional the cell is held at r²SCAN's lattice, and the host's sites and the distances between them are r²SCAN's. At each charge r²SCAN relaxed many starts in the small cell (sites, bonds made or broken, spins and random moves), and the best of those in the main cell. HSE06 then relaxed the best few at the charges that might be stable, with further starts where a carrier might settle on one atom. In the main cell the lowest states' energies add r²SCAN's change from that k-point to a 2×2×2 mesh. Charged cells have Kumagai and Oba's correction (Phys. Rev. B 89, 195205), by our own code, with the static permittivity. Band edges are the perfect crystal's in the same functional, a hybrid's from a coarse mesh plus r²SCAN's change to a fine one, and they aren't shifted to the measured gap. As a check of the size, r²SCAN's lowest structures were relaxed again in the large cell. There is no spin–orbit coupling, dispersion term or vibrational energy. Each run's spin is collinear and fixed. Open shells with no net spin were tried only on dangling bonds in a covalent crystal, or where some moments had turned over by themselves. Holes on separate anions were mostly tried only with parallel spins, so their net spin is undecided.", "known_error": "Against 60 measured levels of pairs, most of them in Si and none a deep one in an oxide, this method's HSE06 missed by 0.09 eV on average and by at most 0.42, so close levels or spins may be in the wrong order, and 14 of the 60 came out metastable or at or beyond a band's edge. Against 18 measured binding energies HSE06 missed by 0.21 eV on average and by at most 0.74, nearly always binding too strongly. Other functionals' values weren't checked against measurements. Levels in wide-gap oxides and nitrides are probably less sure, since they move with the share of exact exchange. The large cell moved about 95% of r²SCAN's levels and bindings by 0.09 eV or less, though it tends to move a layered host's further. Searching 61 defects again, with three times the random moves, found a lower state in HSE06 for 5 of them, by 0.2 to 0.5 eV, and at 7 of 183 stable charges.", "definitions": "The two parts are nearest neighbours of their kinds of site, and an interstitial lies beside its partner or on an atom beside it. A binding energy is the separate parts' energy less the pair's, so it's positive where they attract. At a fixed charge the parts share it in the cheapest way that their counted states allow, which may leave a hole (h⁺) or an electron (e⁻) to the crystal. At a given Fermi level each has its own stable charge, and electrons come and go at that level. A neutral defect is the lowest of its neutral state and its charged ones with their carriers given to the crystal, at the band's edge or self-trapped. Each charge has the lowest sites, shape and spin that were found for it, so a level may join states on unlike sites. Levels are thermodynamic. Stable charges, structures and unlabelled values are HSE06's. A level at or just beyond an edge is of a localised state, and may lie inside the real gap, above all where HSE06's is too narrow. Another functional's values are for the same charges, from its own valence band, and may lie outside its own gap. They're left out where no such state was obtained in it, or its lowest isn't counted. A state isn't counted if a carrier has over 30% of its weight spread on the far half of the atoms, so shallow, hydrogen-like levels are missing, and such a donor or acceptor shows as charged across the gap. Nor is one in which the host breaks down at an extreme charge, by joining its anions with more holes than the parts bring or by further atoms leaving their sites, though most that have a milder charge's shape do count, as do most pairs with v_O at +2. Such states weren't searched in full. A state's energy is its cell's less the perfect cell's, with its electrons exchanged at the valence band's top and no reservoir for its atoms. Its nearest atoms are in Å from its middle. An atom's moment is the spin in its share of the cell, which can be a neighbour's dangling bond's. A small v is a vacancy.", "notes_with_values_in_HSE06_unless_they_name_another_method": [], "band_gap_eV": {"HSE06": 1.14, "r2SCAN": 0.77}, "binding_energies": {"at_fixed_charge": [{"reaction": "O_i(0) + O_i(0) → O_i–O_i(0)", "binding_eV": {"HSE06": 0.39, "r2SCAN": 0.4, "r2SCAN_in_the_large_cell": 0.38}}], "by_fermi_level_in_HSE06": [{"fermi_level": "the valence band's top", "reaction": "O_i(0) + O_i(0) → O_i–O_i(0)", "binding_eV": {"HSE06": 0.39}}, {"fermi_level": "mid-gap", "reaction": "O_i(0) + O_i(0) → O_i–O_i(0)", "binding_eV": {"HSE06": 0.39}}, {"fermi_level": "the conduction band's bottom", "reaction": "O_i(0) + O_i(0) → O_i–O_i(0)", "binding_eV": {"HSE06": 0.39}}], "between_neutral_defects_in_HSE06": {"binding_eV": {"HSE06": 0.39}, "with_their_carriers_in_the_crystal": []}}, "stable_charges_in_HSE06": [0], "charge_transition_levels": [], "parts_alone": {"O_i": {"stable_charges_in_HSE06": [0], "charge_transition_levels": []}}, "states": [{"method": "HSE06, with r²SCAN's change to the finer mesh in its energy", "charge": 2, "stable_for_fermi_levels_eV": null, "net_spin_μB": 0, "structure": "One O lies between the sites, with 3 Si at 1.74 to 1.84 Å. One O lies between the sites, with 3 Si at 1.74 to 1.84 Å. Those two atoms are 2.35 Å apart. Of the host's other atoms, these have drawn apart: Si–Si from 2.36 to 3.18 Å and Si–Si from 2.36 to 3.18 Å.", "energy_eV": {"HSE06": -1134.645}, "of_which_Kumagai_Oba_correction_eV": 0.503}, {"method": "HSE06, with r²SCAN's change to the finer mesh in its energy", "charge": 1, "stable_for_fermi_levels_eV": null, "net_spin_μB": 1, "structure": "One O lies between the sites, with 3 Si at 1.73 to 1.83 Å. One O lies between the sites, with 3 Si at 1.73 to 1.83 Å. Those two atoms are 2.34 Å apart. Of the host's other atoms, these have drawn apart: Si–Si from 2.36 to 3.08 Å and Si–Si from 2.36 to 3.08 Å. Its largest moments, in μB, are 0.13 on Si and 0.13 on Si.", "energy_eV": {"HSE06": -1133.903}, "of_which_Kumagai_Oba_correction_eV": 0.154}, {"method": "HSE06, with r²SCAN's change to the finer mesh in its energy", "charge": 0, "stable_for_fermi_levels_eV": [0.0, 1.14], "net_spin_μB": 0, "structure": "One O lies between the sites, with 2 Si at 1.62 to 1.63 Å. One O lies between the sites, with 2 Si at 1.62 to 1.65 Å. Those two atoms are 2.48 Å apart.", "energy_eV": {"HSE06": -1134.852}, "of_which_Kumagai_Oba_correction_eV": 0, "nearest_atoms": ["O 0.49 -0.81 -0.80", "O -0.49 0.81 0.80", "Si -0.95 -0.30 -0.29", "Si 1.15 -1.87 -1.86", "Si 0.98 1.33 1.33", "Si -0.42 2.63 2.64", "Si -2.01 1.07 -1.81", "Si 2.37 -3.16 -0.35", "Si 2.37 -0.36 -3.15", "Si -2.01 -1.82 1.07", "Si -1.80 3.77 1.08", "Si -1.80 1.07 3.77"], "next_state_found": {"method": "HSE06, with r²SCAN's change to the finer mesh in its energy", "higher_by_eV": {"HSE06": 0.13}, "net_spin_μB": 0, "structure": "One O lies between the sites, with 2 Si at 1.62 Å. One O lies between the sites, with 2 Si at 1.62 Å. Those two atoms are 3.16 Å apart. Of the host's other atoms, these have drawn apart: Si–Si from 2.36 to 3.18 Å and Si–Si from 2.36 to 3.18 Å."}}], "search": {"charges_tried": [-2, -1, 0, 1, 2, 3, 4], "r2SCAN_relaxations_in_the_small_cell": 424, "r2SCAN_relaxations_in_the_main_cell": 19, "HSE06_relaxations": 5}, "host_crystal": {"lattice": "relaxed in r²SCAN", "primitive_cell_Å": ["0.0000 2.7221 -2.7221", "-2.7221 -2.7221 0.0000", "0.0000 2.7221 2.7221"], "atoms_Å": ["Si -2.0415 0.6805 -2.0416", "Si -0.6805 2.0416 2.0416"], "static_permittivity_in_r2SCAN_xx_yy_zz": [11.7, 11.7, 11.7], "supercells": {"small": {"atoms": 64, "nearest_image_Å": 10.9}, "main": {"atoms": 216, "nearest_image_Å": 16.3, "matrix": [[-3, -6, -3], [-3, 0, 3], [-3, 0, -3]], "k_point": [0.23, -0.23, -0.25]}, "large": {"atoms": 512, "nearest_image_Å": 21.8}}}, "run_times": ["search of many r²SCAN relaxations, four at a time, in the small cell, 10 runs (65 to 66 atoms): 481 to 1,368 s each on 16 vCPUs (AMD EPYC).", "r²SCAN relaxation, in the main cell, 20 runs: 70 to 371 s each on 8 vCPUs (AMD EPYC).", "HSE06 band edges, in the primitive cell (2 atoms): 7 s on 32 vCPUs (AMD EPYC).", "r²SCAN band edges, in the primitive cell, 2 runs (2 atoms): 6 to 14 s each on 32 vCPUs (AMD EPYC).", "HSE06 relaxation, in the main cell, 6 runs: 7 to 17 s each on one H100.", "r²SCAN single point, in the main cell on 2×2×2 k-points, 13 runs: 87 to 266 s each on 16 vCPUs (AMD EPYC).", "r²SCAN single point, in the main cell, 5 runs: 55 to 183 s each on 8 vCPUs (AMD EPYC).", "r²SCAN relaxation, in the large cell: 113 s on 32 vCPUs (AMD EPYC).", "r²SCAN relaxation, in the large cell, 2 runs: 9 to 11 s each on one H100."]}